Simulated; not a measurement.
{"formula": "C16H15ClN2O2S", "space_group": "P-1", "property": "refractive index and optical absorption", "method": {"name": "r²SCAN+rVV10 by independent particles, moved to HSE06's gap, without excitons, local fields, phonons or spin–orbit coupling", "program": "dft", "known_error": "In our tests on three crystals of molecules or rare-gas atoms the refractive index was 6 to 9% too high, partly because their relaxed cells are denser than the measured ones."}, "notes": ["Local fields, which are strong in a molecule or a molecular ion, would lower the index most along its bonds, and can halve the birefringence, though they hardly changed a carbonate's.", "The onsets rest on HSE06's gap, which is too narrow in such crystals, and leave out excitons, which lower a real edge and so take back much of that error, or reverse it. In our two tests, that gap lay 0.3 and 0.4 eV above the measured edge of absorption.", "Coordinates of k are in the reciprocal axes of the conventional cell.", "The remaining notes are on the crystal's structure and ground state.", "In a crystal of molecules, the gap in r²SCAN+rVV10 was typically 35 to 45% narrower than by G₀W₀ in our tests."], "structure": {"cell": {"a": 7.138, "b": 9.092, "c": 11.898, "alpha": 84.54, "beta": 85.32, "gamma": 71.79}, "sites": [["C", "2i", -0.001, 0.0151, 0.2362], ["C", "2i", 0.0165, 0.2774, 0.515], ["C", "2i", 0.0226, 0.9107, 0.1416], ["C", "2i", 0.0464, 0.9137, 0.3451], ["C", "2i", 0.0693, 0.1794, 0.612], ["C", "2i", 0.1515, 0.7164, 0.5392], ["C", "2i", 0.2134, 0.9075, 0.4003], ["C", "2i", 0.2514, 0.7663, 0.0027], ["C", "2i", 0.2685, 0.8093, 0.4974], ["C", "2i", 0.2808, 0.5586, 0.8816], ["C", "2i", 0.2808, 0.437, 0.819], ["C", "2i", 0.4009, 0.5586, 0.2672], ["C", "2i", 0.4036, 0.4373, 0.2045], ["C", "2i", 0.4517, 0.8019, 0.5537], ["C", "2i", 0.438, 0.6228, 0.8727], ["C", "2i", 0.4423, 0.3789, 0.7453], ["H", "2i", 0.0973, 0.0864, 0.221], ["H", "2i", 0.1063, 0.3498, 0.4814], ["H", "2i", 0.1543, 0.9097, 0.7604], ["H", "2i", 0.193, 0.6382, 0.6142], ["H", "2i", 0.1988, 0.1758, 0.6553], ["H", "2i", 0.1598, 0.3882, 0.8279], ["H", "2i", 0.3038, 0.9794, 0.3658], ["H", "2i", 0.3094, 0.9208, 0.101], ["H", "2i", 0.2768, 0.6041, 0.3262], ["H", "2i", 0.4178, 0.8527, 0.6357], ["H", "2i", 0.3833, 0.0723, 0.86], ["H", "2i", 0.4493, 0.2828, 0.6962], ["H", "2i", 0.4833, 0.0928, 0.1109], ["H", "2i", 0.4603, 0.1358, 0.4981], ["H", "2i", 0.4569, 0.3182, 0.43], ["O", "2i", 0.1066, 0.1457, 0.8777], ["O", "2i", 0.4792, 0.9919, 0.1464], ["N", "2i", 0.2, 0.874, 0.0819], ["N", "2i", 0.4179, 0.7402, 0.9418], ["S", "2i", 0.1001, 0.6551, 0.9789], ["Cl", "2i", 0.2127, 0.3565, 0.2239]], "relaxed_in": "r²SCAN+rVV10", "starting_structure": "a measured one from the Crystallography Open Database"}, "values": {"refractive_index_at_long_wavelengths": 1.84, "electronic_permittivity": 3.38, "refractive_index_at_589_nm": 1.9, "refractive_index_at_589_nm_by_polarisation": {"at 53° from c": 1.7, "at 36° from b": 1.97, "at 37° from a": 2.02}, "birefringence_at_long_wavelengths": 0.269, "birefringence_at_589_nm": 0.314, "abbe_number": 18, "onset_of_direct_absorption_at_1_per_μm_eV": 4.14, "onset_above_band_gap_eV": 0.03, "onset_of_direct_absorption_at_10_per_μm_eV": 4.14, "direct_absorption_at_589_nm_per_μm": 0, "efficiency_of_an_ideal_solar_cell_0.5_μm_thick_by_direct_absorption_percent": 0.0}, "ground_state": {"method": "r²SCAN+rVV10", "program": "dft", "energy_above_hull_meV_per_atom": 194, "magnetic_order": "none"}, "notes_on_the_results": {"notes": ["Every transition is moved up by 0.73 eV, which makes the least direct gap 4.14 eV, as in HSE06. The band gap in HSE06 is 4.11 eV, and without phonons nothing is absorbed between the two.", "The transition across r²SCAN+rVV10's least direct gap, at a point near k = (0.27, 0.36, 0.48), is allowed: its Kane energy 2|p|²/m is 1.78 eV, as a mean over polarisations. That is summed over the 2 transitions within about 0.03 eV of the lowest.", "Some polarisation reaches 1 per μm at 4.14 eV, and at 4.26 eV all of them do, a spread of 0.12 eV. The first polarisation lies at 51° from c and the last at 50° from c, 82° apart.", "Up to 11 eV, the mean ε₂, smoothed by 0.1 eV, has peaks of 4.0 at 4.4 eV, 5.2 at 5.9 eV and 1.6 at 7.3 eV.", "The remaining notes are on the crystal's structure and ground state.", "Its volume ends 5% smaller than in the measured structure from which it began. The calculation leaves out thermal and zero-point expansion."]}, "run_times": {"this_property": ["HSE06 single point with band energies (74 atoms, 8 k-points, bands at 8 k-points): 64 s on 32 vCPUs (Intel Xeon).", "r²SCAN+rVV10 single point with independent-particle optics (74 atoms, 24 k-points, 291 bands, k·p interpolation between the k-points): 51 s on 16 vCPUs (AMD EPYC).", "r²SCAN+rVV10 single point with independent-particle optics (74 atoms, 24 k-points, 1 k-point for the optics, 103 empty bands): 36 s on 16 vCPUs (AMD EPYC).", "Together these used 57 vCPU-minutes."]}}